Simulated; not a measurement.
{"property": "binding of a point defect to a dislocation", "host": "GaSb", "host_structure": "zinc-blende", "dislocation": "90° Shockley partial", "burgers_vector": "1/6⟨112⟩, 2.50 Å long", "line": "⟨110⟩", "glide_plane": "{111}", "core": "Ga core", "form": "glide set, with the double-period reconstruction", "defect": "Sb in place of Ga", "series": ["Substitutes for Ga, and its vacancy, at the 90° Shockley partial (Ga core; double period) in GaSb, by defect", "Sb in place of Ga at the dislocations of GaSb, by dislocation"], "definition": "The defect's energy in the perfect crystal less that at its best place found at the core, each over the same cell without it, so that a positive value means attraction. The defect is defined by the atoms added and removed, and may take any shape. The main value has the Fermi level at the middle of each method's own gap, and on each side the charge that HSE06 makes stable there, among those found. The cores' own bands keep their filling.", "cell": "A periodic cell of 576 atoms, 17.3 Å long along the line, has two straight dislocations of opposite sign, joined by a ribbon of intrinsic stacking fault. Each lies 21 Å from the nearest other, and the cell was strained to cancel its mean stress, except along the line. The two cores are chemically unlike, and can carry opposite charges, which shifts each one's electrostatic potential. One dislocation takes the defect.", "method": "Plane-wave PAW DFT in our DFT code, at 0 K, with no vibrations or spin–orbit coupling. Every run has a cutoff of 330 eV (the middle of its fade, and below the program's default for many elements), with our DFT code's larger frozen core for Sb, and Gaussian smearing of 0.01 eV. r²SCAN relaxed the structures, at its own lattice. The values in HSE06 and a dielectric-dependent r²SCAN hybrid (6.4% exact exchange, which is 1/ε∞ in r²SCAN) are single points on those. Each supercell's energy follows our DFT code's search for lower electronic states, magnetic ones included. The reference is a perfect supercell of 576 atoms with the same length along the line. Forces are under 0.02 eV/Å, at the k-point (¼, ¼, ¼). Charged cells have Kumagai and Oba's correction, with r²SCAN's static permittivity (a mean of 16.8), and the two cells are aligned by the potential at the atoms farthest from the cores. A charge counts only where our own test finds its carriers bound to the defect, and not spread through the cell or along a core. A carrier that only a hybrid's own relaxation would trap is missed.", "search": "At the core the learned potential PET-MAD made 64 relaxations, from unlike sites and from random leaps. At each charge of the main search another learned potential relaxed 44 starts. DFT relaxed 28 structures: the lowest of those and some sites picked for their strain or bonding, and at other charges its own lowest and some with a bond opened. The perfect crystal was searched likewise, with 15 in DFT.", "known_errors": "This kind of calculation missed its small check against measurements. In Si, r²SCAN binds neutral O 44% and neutral B 90% more strongly than measured, and neutral Au 53% more weakly, though measurements average over sites. A weaker check of sites, mostly against images of nitride alloys, passed with 9 of 10: in eight cases in GaN, AlN and diamond (four from one experiment) r²SCAN puts the solute on the observed side of the core, as its size alone would, and in GaN it picks the dislocation that gathers more Al, but not the one that gathers more Mg. Binding energies in other hosts, and the charge levels, are unchecked. In 15 repeats, a cell with 1.8 times the atoms changed r²SCAN's binding by 0.025 eV (3%) on average, and by up to 0.08 eV (20%) for a charged dopant in GaAs. In 5, a longer line changed it by 0.016 eV (1%) on average. In 29 random cases, two searches from different seeds, one twice as wide and neither with exchanges of atoms, gave main values within 0.05 eV in 25. For a vacancy and an interstitial in SiC they differed by 0.6 and 0.7 eV (19 and 66%). In 6 cases the energy at some charge differed by over 0.1 eV, so the other charges and the levels are less sure. On 67 bindings in 14 semiconductors, r²SCAN in VASP differed by 0.024 eV (2%) on average, and at most by 0.18 eV (43%), for Cu in InP. That leaves out five in which VASP ended in another spin state, and those in which it gave no value. In 58 tests of r²SCAN, PBEsol and RPBE on small cells, these settings gave forces within 0.5% of those at 600 eV with the default cores.", "doubts": ["A charged defect's binding here includes the electrostatic potential of a charged line, which depends on the distance to the other core, and in a real crystal on its screening.", "Some of these results are doubtful; see the notes after them."], "charge": {"at_the_core": 2, "in_the_perfect_crystal": 2}, "binding_energy_eV": {"r²SCAN": 1.3, "HSE06": 1.34, "dielectric-dependent r²SCAN hybrid": 1.34}, "agreement": "All find attraction. They span 0.04 eV, or 3% of their mean size.", "by_charge": {"+2": {"r²SCAN at the core": "3 Sb + 1 Ga at 2.83–2.93 Å, 0.0 μB", "r²SCAN in the perfect crystal": "4 Sb at 2.85 Å, 0.0 μB", "binding_eV": {"r²SCAN": 1.3, "HSE06": 1.34}}, "+1": {"r²SCAN at the core": "4 Sb at 2.88–3.04 Å, 1.0 μB, and metastable, as freeing carriers to a band gains 0.47 eV", "r²SCAN in the perfect crystal": "4 Sb at 2.90–2.91 Å, 1.0 μB"}, "0": {"r²SCAN at the core": "4 Sb at 2.90–3.07 Å, 0.0 μB, and metastable, as freeing carriers to a band gains 0.42 eV", "r²SCAN in the perfect crystal": "4 Sb at 2.93–2.95 Å, 0.0 μB, and metastable, as freeing carriers to a band gains 0.08 eV"}, "−1": {"r²SCAN at the core": "not calculated", "r²SCAN in the perfect crystal": "leaves electrons in a band"}, "−2": {"r²SCAN at the core": "changes the other dislocation's bonds, probably by passing carriers to it", "r²SCAN in the perfect crystal": "leaves electrons in a band"}}, "charge_levels": {"about": "Transitions between the charges that count, in eV above the perfect crystal's valence edge, so with no shallow, hydrogen-like ones. HSE06 has only the charges that r²SCAN makes stable, or nearly so, in or near its gap, at the core or in the crystal. The core's are given only within the window in which the clean core stays neutral, as judged by the clean array's bands and by opening a bond to trap two carriers.", "r²SCAN": {"crystal's_gap": 0.42, "in_the_perfect_crystal": {"+2/+1": 0.17}, "window": [0.07, 0.37], "at_the_core": "none found", "binding_eV_with_the_Fermi_level_at_the_window's_ends": [1.3, 1.09]}, "HSE06": {"crystal's_gap": 0.78, "in_the_perfect_crystal": {"+2/+1": 0.39, "+1/0": 0.7}, "window": [0.1, 0.68], "at_the_core": "none found", "binding_eV_with_the_Fermi_level_at_the_window's_ends": [1.34, 1.05]}}, "structures_in_r²SCAN": {"about": "Of the main states. Atoms are given in Å from the guest, with z along the line, and at the core y normal to {111}. The crystal's nearest neighbours are 2.66 Å apart. A Löwdin charge depends on its basis, and suits only a comparison of the two places.", "clean_core": {"period_ang": 8.67, "in_8.67_ang_of_line": {"rings_of_3_4_5_or_7_atoms": {"5": 4, "7": 8}, "atoms_without_their_four_usual_neighbours": {"Ga bonded to 1 Ga and 3 Sb": 4}}, "shortest_and_longest_bonds_ang": {"Ga–Sb": [2.61, 2.79], "Ga–Ga": [2.49, 2.5]}, "least_and_greatest_bond_angle_deg": [91, 135]}, "at_the_core": {"ang_from_the_core's_middle": 3.0, "side": "level with its middle", "clean_site's_Voronoi_volume_percent_over_the_crystal's": -1.6, "clean_site's_neighbours": {"Ga": 1, "Sb": 3}, "electron's_potential_energy_at_the_clean_site_over_the_far_atoms'_eV": 0.56, "nearest_atoms": "3 Sb + 1 Ga at 2.83–2.93 Å", "ang_off_its_site": 0.13, "host_atoms_that_moved_over_0.3_bonds": 0, "Lowdin_charge_e": 0.2, "moment_added_to_the_cell_muB": 0.0, "charge_correction_eV": 0.15, "atoms": ["Sb 0.00 0.00 0.00", "Sb -1.58 -1.09 2.08", "Sb -0.66 2.74 -0.27", "Sb -1.35 -1.04 -2.35", "Ga 2.62 0.06 1.31", "Ga 1.86 3.52 -0.40", "Sb 3.83 -1.02 -0.74", "Ga -0.26 -0.14 4.18", "Ga -0.93 -3.73 1.90", "Sb 2.97 2.62 1.80", "Ga -1.86 3.47 1.98", "Sb 2.20 -1.07 3.69", "Sb 0.56 -4.42 -0.24", "Ga -4.06 -0.12 1.93", "Ga -0.90 -3.73 -2.38", "Ga -3.93 -0.12 -2.37", "Ga -0.24 -0.16 -4.58", "Ga -1.87 3.43 -2.54", "Sb 3.03 2.55 -2.59"]}, "in_the_perfect_crystal": {"nearest_atoms": "4 Sb at 2.85 Å", "ang_off_its_site": 0.0, "host_atoms_that_moved_over_0.3_bonds": 0, "Lowdin_charge_e": 0.24, "moment_added_to_the_cell_muB": 0.0, "charge_correction_eV": 0.16, "atoms": ["Sb 0.00 0.00 0.00", "Sb 0.00 2.85 0.00", "Sb 1.35 -0.95 2.33", "Sb 1.35 -0.95 -2.32", "Sb -2.69 -0.95 0.00", "Ga -0.04 0.03 -4.40", "Ga -0.04 0.03 4.40", "Ga -1.30 3.57 -2.24", "Ga -3.80 0.03 -2.24", "Ga -1.30 3.57 2.24", "Ga -3.80 0.03 2.24", "Ga 1.25 -3.63 -2.17", "Ga 1.25 -3.63 2.17", "Ga 3.84 0.03 2.17", "Ga 3.84 0.03 -2.17", "Ga -2.50 -3.63 0.00", "Ga 2.59 3.57 0.00"]}}, "notes_on_the_results": {"doubts": ["Our DFT code warned of gap_may_close in HSE06 and the dielectric-dependent r²SCAN hybrid."]}, "run_times": ["r²SCAN relaxation of the host alone in the dipole's cell, with a search for lower electronic states, in our DFT code (576 atoms): 64 s on one H100.", "a search of a defect's sites and shapes, with the learned potential PET-MAD, 2 runs (576 atoms): 162 to 265 s each on 16 vCPUs (AMD EPYC).", "r²SCAN relaxation of the defect in the dipole's cell, with a search for lower electronic states, in our DFT code, 28 runs (576 atoms): 63 to 551 s each on one H100.", "relaxations with a learned potential, and not DFT, 9 runs (576 atoms): 3 to 8 s each on one shared H100.", "HSE06 single point of the defect in the dipole's cell, with a search for lower electronic states, in our DFT code, 2 runs (576 atoms): 151 s each on one H100.", "HSE06 single point of the host alone in the dipole's cell, with a search for lower electronic states, in our DFT code (576 atoms): 132 s on one H100.", "r²SCAN relaxation of carriers that the clean core traps, in the dipole's cell, with a search for lower electronic states, in our DFT code, 2 runs (576 atoms): 65 to 146 s each on one H100.", "HSE06 single point of carriers that the clean core traps, in the dipole's cell, with a search for lower electronic states, in our DFT code (576 atoms): 147 s on one H100.", "dielectric-dependent r²SCAN hybrid single point of the defect in the dipole's cell, with a search for lower electronic states, in our DFT code (576 atoms): 164 s on one H100.", "dielectric-dependent r²SCAN hybrid single point of the host alone in the dipole's cell, with a search for lower electronic states, in our DFT code (576 atoms): 180 s on one H100.", "r²SCAN relaxation of the host alone in the perfect supercell, with a search for lower electronic states, in our DFT code (576 atoms): 57 s on one H100.", "r²SCAN relaxation of the defect in the perfect supercell, with a search for lower electronic states, in our DFT code, 15 runs (576 atoms): 61 to 142 s each on one H100.", "HSE06 single point of the defect in the perfect supercell, with a search for lower electronic states, in our DFT code, 3 runs (576 atoms): 138 to 165 s each on one H100.", "HSE06 single point of the host alone in the perfect supercell, with a search for lower electronic states, in our DFT code (576 atoms): 136 s on one H100.", "dielectric-dependent r²SCAN hybrid single point of the defect in the perfect supercell, with a search for lower electronic states, in our DFT code (576 atoms): 179 s on one H100.", "dielectric-dependent r²SCAN hybrid single point of the host alone in the perfect supercell, with a search for lower electronic states, in our DFT code (576 atoms): 161 s on one H100."]}